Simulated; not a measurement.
{"formula": "CuZn3InS5", "space_group": "P1", "property": "point defect", "of": {"defect": "Zn on Cu's site", "site": ["Cu", "1a", 0.4993, 0.8712, 0.3973]}, "method": {"name": "r²SCAN supercell at one k-point, searched from several starting structures in PBEsol, corrected for its size, and set against HSE06's band edges", "program": "VASP 6.6.1, with our DFT code for the band edges and the permittivity, and pydefect 0.10.1 for the correction"}, "notes": ["Charges from +1 to −1 were calculated, in a supercell of 80 atoms whose images lie 12.0 Å apart. There, at one mean-value k-point, away from Γ, VASP relaxed twelve defect structures with PBEsol, and then, with r²SCAN, the best at each charge that the defect held. A relaxation stops, often at its first step in the second functional, once it is predicted to gain under 4 meV more in the first or 8 meV in the second, and that gain is counted. One that runs out of steps may have up to 50 meV left. The size correction (after Kumagai and Oba) uses a static permittivity of 8.9 to 9.6 by axis. Of two sites it is on the one that is lowest at a charge of +1, by 0.11 eV in PBEsol. Its other charges were started only there, and on another site its levels may differ.", "Only the nearest neighbours are listed, so longer bonds may be left out.", "The remaining notes are on the crystal's structure and ground state.", "r²SCAN puts Cu's and Ag's filled d levels too high, so such a compound's gap is typically 0.6 to 1.1 eV too narrow, and can close."], "caution": "Some of these results are doubtful; see the notes after them.", "values": {"host_band_gap_eV": 2.18, "stable_charges": [1, 0], "further_charges_may_be_stable": true, "transition_levels": [{"charges": "+1/0", "above_valence_band_eV": null, "below_conduction_band_eV": null}], "formation_energy_with_fermi_level_at_valence_band_top_eV": {"+1": -1.02, "0": null, "-1": 3.36}, "formation_energy_with_fermi_level_in_mid_gap_eV": 0.07, "growth_for_these_energies": {"favours_the_defect": "most", "chemical_potentials_from_elements_at_0_K_eV": {"Zn": -0.81, "Cu": 0.0}, "in_equilibrium_with": ["the phases into which the crystal would decompose, in its place", "solid ZnS from the Materials Project", "solid CuInS₂ from the Materials Project", "solid InS from the Materials Project"]}, "opposite_growth": {"chemical_potentials_from_elements_at_0_K_eV": {"Zn": -1.36, "Cu": -0.04}, "in_equilibrium_with": ["the phases into which the crystal would decompose, in its place", "solid ZnS from the Materials Project", "solid CuInS₂ from the Materials Project", "solid Cu₂InS₃ from Alexandria"], "adds_to_formation_energy_eV": 0.51}, "unpaired_electrons": {"+1": 0, "0": 1}}, "structure": {"cell": {"a": 6.321, "b": 6.658, "c": 10.172, "alpha": 109.11, "beta": 90.02, "gamma": 89.97}, "sites": [["Cu", "1a", 0, 0, 0], ["Cu", "1a", 0.4993, 0.8712, 0.3973], ["Zn", "1a", 0.0033, 0.2028, 0.4015], ["Zn", "1a", 0.4972, 0.265, 0.2067], ["Zn", "1a", 0.496, 0.4629, 0.5892], ["Zn", "1a", 0.4987, 0.6697, 0.0017], ["Zn", "1a", 0.9903, 0.4022, 0.7944], ["Zn", "1a", 0.9972, 0.7995, 0.598], ["In", "1a", 0.499, 0.0616, 0.7994], ["In", "1a", 0.9978, 0.5984, 0.1997], ["S", "1a", 0.3627, 0.9988, 0.0099], ["S", "1a", 0.3657, 0.4143, 0.7971], ["S", "1a", 0.3674, 0.7907, 0.5868], ["S", "1a", 0.3694, 0.1957, 0.3999], ["S", "1a", 0.3907, 0.6001, 0.2006], ["S", "1a", 0.8624, 0.88, 0.4077], ["S", "1a", 0.8675, 0.2478, 0.1984], ["S", "1a", 0.8677, 0.6714, 0.9895], ["S", "1a", 0.8672, 0.4698, 0.5974], ["S", "1a", 0.8913, 0.0678, 0.8014]], "relaxed_in": "r²SCAN", "starting_structure": "a calculated one from the Materials Project"}, "ground_state": {"method": "r²SCAN", "program": "our DFT code", "energy_above_hull_meV_per_atom": 11, "magnetic_order": "none"}, "notes_on_the_results": {"notes": ["Aligned by the mean electrostatic potential, HSE06's valence-band top lies 0.68 eV below r²SCAN's, and its conduction-band bottom 0.17 eV above r²SCAN's, whose gap is 1.33 eV with the supercell's settings. Unless it is said below, a deep level stays put while those edges move, so its depth changes by that edge's shift.", "It isn't known whether the defect can turn negative.", "At a charge of +1, it has 4 S at 2.33 to 2.37 Å, where Cu had 4 S at 2.31 Å. At a charge of 0 the defect has the localised electron. 37% of its orbital is on one In, with 46% in all on four S nearby. The In's 4 bonds to S, of 2.45 to 2.50 Å, lengthen by between 0.14 and 0.17 Å.", "At a charge of −1 it or the atoms near it can rearrange, but the best such structure that was found misses being stable by 0.09 eV where it comes nearest: it has 4 S at 2.28 to 2.38 Å, where Cu had 4 S at 2.31 Å, and one S atom has moved 0.9 Å away from the defect's site.", "These energies put the crystal 11 meV per atom above its competing phases of other formulas, which is within the functional's error, so it is taken as level with them, which narrows the chemical potentials' range or fixes them.", "These further numbers aren't settled. The distortion that traps the electron costs 0.62 eV, so that its light would peak at 1.49 eV.", "At a charge of 0 the electron is loosely trapped. In our tests such ones came out up to 1.1 eV deeper than in HSE06, so that charge's energy and levels aren't settled.", "These numbers aren't settled, and are only for information. With the Fermi level at the valence-band top, the formation energy came out at 1.09 eV at a charge of 0. A localised carrier's energy is from an orbital of the distorted cell without it, and moves with its band edge from r²SCAN to HSE06. Counted from the valence-band top, the runs put the level (+1/0) at 2.12 eV.", "With the Fermi level less than 1.02 eV above the valence-band top its energy is below zero, so it would form until it had pushed the Fermi level back."], "on_the_method": {"known_error": "This sort of defect wasn't checked systematically, but donors' levels deeper than 0.1 eV were 0.4 eV from measured ones on average, and anion vacancies' 0.6 eV; formation energies were 0.5 eV off for Schottky and Frenkel pairs, nearly all in halides, and a like calculation of neutral oxygen vacancies was 0.8 eV off."}}, "run_times": {"this_property": ["Our DFT code, r²SCAN single point (20 atoms, 24 k-points): 15 s on 4 vCPUs (AMD EPYC 9R45).", "Our DFT code, HSE06 single point (20 atoms, 36 k-points): 3.3 min on 32 vCPUs (AMD EPYC).", "Our DFT code, r²SCAN single point with band energies (20 atoms, 75 k-points, bands at 4 k-points): 21 s on 16 vCPUs (AMD EPYC).", "Our DFT code, r²SCAN DFPT Γ-point phonons, permittivity and Born charges with their ground state (20 atoms, 60 k-points, further k-points of its own for the field's response): 7.4 min on 16 vCPUs (AMD EPYC).", "pydefect, finite-size charge corrections, 18 runs: 1 to 4 s each on 4 vCPUs, summing to 39 s.", "Its runs, timed or not, include those on the perfect crystal, and any on an element, but not those behind its hull of competing phases."]}}